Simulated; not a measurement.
{"formula": "SiO2", "space_group": "Cm", "property": "effective masses", "method": {"name": "r²SCAN without spin–orbit coupling or phonons, as the bare bands' conductivity masses, averaged over each edge's carriers at 300 K", "program": "The DFT code and BoltzTraP2 26.3.1", "known_error": "We have no test on bands as narrow as its holes', whose masses depend strongly on the functional, and whose real carriers often hop as small polarons, while in our tests the electrons' masses of 12 semiconductors were 8% off HSE06's."}, "notes": ["A carrier's mass is the harmonic mean over directions.", "The distance to the next band is the least at one k-point, among the states within 0.1 eV of the edge.", "A density-of-states mass gives the effective density of states at 300 K, and can lie under the conductivity mass where a band isn't parabolic.", "Values are capped at 50 mₑ. A heavier mass is only rough, and the interpolation's noise can make it far too light.", "Coordinates of k are in the reciprocal axes of the conventional cell.", "The remaining notes are on the crystal's structure and ground state.", "A real form can lie above another if it is made at high pressure or temperature. DFT can also misrank two forms, as r²SCAN puts rutile above anatase, and hcp Co above bcc.", "The gap in r²SCAN is typically 20 to 30% too narrow, by our tests."], "caution": "The crystal's structure or ground state is in some doubt; see the notes after the results.", "values": {"electron_mass_mₑ": 0.68, "electron_masses_by_direction_mₑ": {"at 6° from c": 0.65, "along b": 0.66, "at 6° from the normal to the bc plane": 0.73}, "electron_density_of_states_mass_mₑ": 0.67, "effective_density_of_conduction_states_at_300_K_per_cm3": 1.4e+19, "conduction_bottom_at": "Γ", "distance_to_the_next_conduction_band_eV": 1.53, "hole_mass_mₑ": "over 50", "hole_masses_by_direction_mₑ": {"along b": 28, "at 4° from the normal to the ab plane": "over 50", "at 4° from a": "over 50"}, "hole_density_of_states_mass_mₑ": 24, "effective_density_of_valence_states_at_300_K_per_cm3": 3e+21, "valence_top_at": "zone-boundary point k = (0, 0, 0.5)", "distance_to_the_next_valence_band_eV": 0.02}, "measured": ["Measured on SiO2 (amorphous): electron mass 0.5 m_e (film, tunnelling effective mass, thermally grown thin oxide, Fowler-Nordheim tunnelling)."], "structure": {"cell": {"a": 10.437, "b": 15.082, "c": 8.926, "beta": 105.6}, "sites": [["Si", "4b", 0, 0.1022, 0], ["Si", "4b", 0.0474, 0.2563, 0.7947], ["Si", "4b", 0.0985, 0.102, 0.3596], ["Si", "4b", 0.2077, 0.3975, 0.0193], ["Si", "4b", 0.2513, 0.2448, 0.5845], ["Si", "4b", 0.3054, 0.398, 0.3781], ["O", "2a", 0.0327, 0, 0.9714], ["O", "2a", 0.1469, 0, 0.3822], ["O", "2a", 0.6618, 0, -0.0016], ["O", "2a", 0.7705, 0, 0.4044], ["O", "4b", 0.0576, 0.1632, 0.8862], ["O", "4b", 0.069, 0.1291, 0.1785], ["O", "4b", 0.091, 0.3364, 0.9174], ["O", "4b", 0.1439, 0.2516, 0.6827], ["O", "4b", 0.2134, 0.1645, 0.4612], ["O", "4b", 0.237, 0.3696, 0.2001], ["O", "4b", 0.2494, 0.3373, 0.4934], ["O", "4b", 0.3407, 0.3839, 0.9617], ["O", "4b", 0.3968, 0.2254, 0.6964], ["O", "4b", 0.4649, 0.3856, 0.4165]], "relaxed_in": "r²SCAN", "starting_structure": "a measured one from the Crystallography Open Database"}, "ground_state": {"method": "r²SCAN", "program": "dft", "energy_above_hull_meV_per_atom": 21, "magnetic_order": "none"}, "notes_on_the_results": {"notes": ["The valence band comes within 0.02 eV of its top at Γ too.", "Holes, whose edge lies at the zone-boundary point k = (0, 0, 0.5): 28.4 mₑ along b, 58 at 4° from the normal to the ab plane and 240 at 4° from a, with a harmonic mean of 53. Their band comes within 0.02 eV of that edge at Γ, where the gap counts as direct. Their density-of-states mass, with all bands and valleys, is 24.5 mₑ. At the edge's own wavevector, the next band lies 0.02 eV lower. Among the states within 0.1 eV of the edge, that vertical distance is no smaller.", "The remaining notes are on the crystal's structure and ground state.", "The crystal's relaxation moved far from the starting structure.", "The crystal lies 21 meV per atom above another structure of this formula, a measured one (COD 9005017) in space group P3_221."]}, "run_times": {"this_property": ["r²SCAN single point with band energies, 6 runs (36 atoms, 18 k-points): from 12 s (bands at 1 k-point) to 3.5 min (bands at 258 k-points) on 16 vCPUs (AMD EPYC), summing to 9.6 min.", "BoltzTraP2, band interpolation and Boltzmann transport (36 atoms, 9 bands, 443 irreducible k-points): 3 s on 4 vCPUs (Intel Xeon).", "Together these used 2.6 vCPU-hours."]}}